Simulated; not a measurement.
{"formula": "BaWO4", "space_group": "I4_1/a", "property": "the elastic constants, and the bulk, shear and Young's moduli", "method": {"name": "small strains, starting from the crystal as relaxed in revPBE+D3", "program": "our DFT code", "run_in": "revPBE+D3", "as_run": ["Our DFT code strained the relaxed crystal, in revPBE+D3."], "in_general": "The cell is strained slightly along each independent direction, its atoms are relaxed, and the elastic constants are read from the stresses, in the ground state's own method and magnetic order. The moduli are Hill's means for a dense polycrystal at 0 K. They say how a perfect crystal gives at first, and nothing of when it yields or breaks. Our DFT code, VASP or ABINIT gives the forces and stresses, and our own scripts fit the constants to them. Outside our DFT code they also relax the atoms, and they correct VASP's stress for its cutoff."}, "notes": ["Our DFT code strained the relaxed crystal, in revPBE+D3."], "structure": {"origin_choice": 2, "cell": {"a": 5.662, "c": 12.792}, "sites": [["Ba", "4a", 0, 0.25, 0.125], ["W", "4b", 0, 0.25, 0.625], ["O", "16f", 0.1237, 0.0176, 0.7033]], "relaxed_in": "revPBE+D3", "starting_structure": "a calculated one from the Materials Project"}, "values": {"bulk_modulus_in_GPa": 56, "shear_modulus_in_GPa": 25, "Young's_modulus_in_GPa": 65}, "notes_on_the_results": {"notes": ["Elastic constants in GPa (atoms relaxed under strains of about 1%, x along a and y in the plane of a and b): C₁₁ = 89.7, C₁₂ = 48.9, C₁₃ = 38.8, C₃₃ = 77.9, C₄₄ = 26.7, C₆₆ = 32.1, C₁₆ = −9.8.", "A polycrystal, by Hill's mean: bulk modulus 56.3 GPa, shear modulus 24.7 GPa, Young's modulus 64.6 GPa, Poisson's ratio 0.31."]}, "run_times": {"this_calculation": ["Our DFT code, revPBE+D3 relaxation in a fixed cell for the elastic constants, 4 runs (12 atoms, 5×5×5 k-mesh): from 9 s to 30 s (both of those: 6 steps) on 16 vCPUs (AMD EPYC), summing to 77 s.", "Our DFT code, revPBE+D3 relaxation in a fixed cell for the elastic constants (12 atoms, 5×5×5 k-mesh, 1 step): 3 s on 4 vCPUs (AMD EPYC).", "Together these used 21 vCPU-minutes."]}}